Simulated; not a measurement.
{"formula": "V2Ga", "space_group": "Cmcm", "property": "relaxed structure and formation energy", "method": {"name": "r²SCAN", "program": "dft", "known_error": "On magnetic metals in our tests, it missed measured formation enthalpies by 0.08 eV per atom and volumes by 2% on average. Its competing phases and elements may have used any of our builds. Put on one zero, their energies agreed within 0.13 meV per atom in nine of ten, but about one magnetic run in fifty ended in another state."}, "notes": ["A learned potential took the relaxation's first steps, and DFT finished it. No distortion of lower symmetry was looked for, except any that an order of spins or orbitals brings, so the crystal may be unstable against one.", "The hull is built from a list of measured and predicted phases of these elements, in the same method. Most of those were relaxed by a learned potential and then loosely by DFT, which in a few left the potential's cell as it was.", "In our tests the cohesive energies of 22 transition metals missed by 0.4 eV per atom on average, and a compound carries its elements' errors in proportion.", "The states at the Fermi level are averaged over about 0.1 eV.", "A label such as V1 counts that element's sites, in the structure's order.", "The formation energy is relative to bcc V and α-Ga."], "caution": "Some of these results are doubtful; see the notes after them.", "structure": {"cell": {"a": 4.066, "b": 12.096, "c": 3.345}, "sites": [["V", "4c", 0, 0.0789, 0.25], ["V", "4c", 0, 0.7616, 0.25], ["Ga", "4c", 0, 0.4084, 0.25]], "relaxed_in": "r²SCAN", "before_relaxation": {"source": "a calculated one from the Alexandria database", "space_group": "Cmcm", "cell": {"a": 4.108, "b": 12.121, "c": 3.333}, "sites": [["V", "4c", 0, 0.0788, 0.25], ["V", "4c", 0, 0.7619, 0.25], ["Ga", "4c", 0, 0.4086, 0.25]]}}, "values": {"formation_energy_eV_per_atom": -0.242, "energy_above_hull_meV_per_atom": 44, "cohesive_energy_eV_per_atom": 4.3, "band_gap_eV": 0.0, "states_at_fermi_level_per_eV_per_atom": 0.66, "unenhanced_sommerfeld_coefficient_mJ_per_K2_per_mol_of_atoms": 1.55, "density_g_per_cm3": 6.93, "volume_Å3_per_atom": 13.71, "magnetic_order": "antiferromagnetic", "kind_of_order_is_decided_in_this_method": true, "net_moment_μB_per_formula_unit": 0.0, "dimensions_of_bonding": 3, "is_polar": false, "nearest_neighbours_Å": {"V–V": 2.54, "V–Ga": 2.64}, "neighbours": {"V1": "6 V (2 at 2.54, 2 at 2.55 and 2 at 3.00 Å) and 6 Ga (4 at 2.64 and 2 at 2.90 Å)", "V2": "10 V (6 at 2.55 to 2.65 and 4 at 3.00 to 3.34 Å) and 4 Ga (2 at 2.65 and 2 at 2.70 Å)", "Ga": "10 V at 2.64 to 2.90 Å and 2 Ga at 2.78 Å [cuboctahedron]"}, "lowest_mixture_of_other_formulas": [{"formula": "V3Ga", "space_group": "Fm-3m", "share_of_atoms": 0.667, "formation_energy_eV_per_atom": -0.278, "structure_is_from": "our own calculations"}, {"formula": "VGa", "space_group": "P4/mmm", "share_of_atoms": 0.333, "formation_energy_eV_per_atom": -0.301, "structure_is_by_analogy": true}], "energy_above_that_mixture_meV_per_atom": 44}, "notes_on_the_results": {"notes": ["Another structure of this formula, one from OQMD in space group I4/mmm, lies 8 meV per atom below the crystal. That structure has a formation energy of −0.250 eV per atom and 13.9 Å³ per atom, and is listed with 3 atoms in its primitive cell. On its own mesh of k-points, that structure's gap is zero in r²SCAN.", "DFT often gives a metal weak moments that the real one lacks, so this one's may not be real.", "In its magnetic order, a distortion strains the crystal by up to 0.2%, which is averaged out in the structure that is given."]}, "run_times": {"relaxation_and_ground_state": ["The learned potential PET-OMat, first guess at the structure, which DFT may not use (6 atoms): 11 s on 4 vCPUs (AMD EPYC).", "r²SCAN single point, 11 runs: from 6 s (6 atoms, 120 k-points, spin-polarised) to 26 s (6 atoms, 384 k-points, spin-polarised, light settings) on 4 vCPUs, summing to 2.5 min.", "r²SCAN single point, 3 runs (12 atoms, spin-polarised): from 7 s (192 k-points, light settings) to 18 s (528 k-points) on 16 vCPUs (AMD EPYC), summing to 34 s.", "r²SCAN relaxation, 2 runs (6 atoms, 432 k-points, 6 steps): 13 to 15 s each on 4 vCPUs (AMD EPYC).", "r²SCAN relaxation, 3 runs: from 9 s (6 atoms, 1,080 k-points, 6 steps) to 23 s (6 atoms, 1,056 k-points, 5 steps) on 16 vCPUs, summing to 47 s.", "r²SCAN single point with band energies (12 atoms, 528 k-points, bands at 388 k-points, spin-polarised): 30 s on 16 vCPUs (AMD EPYC).", "Together these used 42 vCPU-minutes."]}}